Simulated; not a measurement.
{"formula": "EuRu2Ge2", "space_group": "I4/mmm", "property": "surface energy and work function", "of": {"face": "(0 0 1)", "termination": "half a plane of Eu, with Ge at 1.38 Å beneath it as cut"}, "method": {"name": "r²SCAN on a slab", "program": "dft", "known_error": "In our r²SCAN tests on four faces of Fe and Ni, work functions were 0.25 to 1.0 eV too low, and Fe's mean surface energy matched measurement; other magnets' are untested."}, "notes": ["The slab was started in the crystal's magnetic order, and no other was tried at the face.", "The surface stress is rough: in our test on one face of a metal, it went from 0.8 to 1.9 N/m with the mesh and the thickness.", "The moments are sizes, for each element's outermost atoms, however deep those lie. Each is within a sphere whose radius is about 0.4 of its atom's shortest bond, so a change in that bond at the face changes the value by that alone.", "The cut leaves half of one plane on each side, and a face that ends in a whole plane can have very different values.", "The cut breaks 21.8 Eu–Ge (3.33 Å), 21.8 Eu–Ru (3.31 Å) and 5.5 Ge–Ge (2.76 Å) bonds per nm², for the two new faces together.", "The slab is bare and stoichiometric. A learned potential (PET-OMat) chose its cut and starting positions, from which r²SCAN relaxed it. A reconstruction may have been missed, and no other thickness was tried.", "The remaining notes are on the crystal's structure and ground state.", "r²SCAN puts Eu's filled 4f levels too high, which narrows the gap of a compound of divalent Eu or closes it, and its volume can be 5% too small.", "r²SCAN can choose the wrong magnetic order in a metal."], "structure": {"cell": {"a": 4.282, "c": 10.095}, "sites": [["Eu", "2a", 0, 0, 0], ["Ru", "4d", 0, 0.5, 0.25], ["Ge", "4e", 0, 0, 0.3633]], "relaxed_in": "r²SCAN", "starting_structure": "a calculated one from the Materials Project", "slab": {"atoms": 30, "thickness_A": 15.1, "surface_cell": {"a": 4.28, "b": 8.56, "gamma": 90.0}}}, "values": {"surface_energy_J_per_m2": 1.14, "work_function_eV": 2.54, "tensile_surface_stress_averaged_over_directions_N_per_m": 0.2, "outer_atoms_move_out_from_slab_middle_A": {"Eu": -0.38}, "moment_within_spheres_of_topmost_atoms_μB": {"Eu": 6.83}, "their_moment_within_spheres_in_the_crystal_μB": {"Eu": 6.75}}, "ground_state": {"method": "r²SCAN", "program": "dft", "energy_above_hull_meV_per_atom": 0, "magnetic_order": "ferromagnetic"}, "notes_on_the_results": {"notes": ["Another cut of this face gives 1.21 J/m², as the mean of its two sides."]}, "run_times": {"this_property": ["The learned potential PET-OMat, first guess at the structure, which DFT may not use (5 atoms): 7 s on 4 vCPUs (AMD EPYC).", "The learned potential PET-OMat, screening and relaxations of candidate slabs, 3 runs (at most 96 atoms): from 27 s (1 face) to 1.9 min (12 faces) on 16 vCPUs (AMD EPYC), summing to 2.8 min.", "r²SCAN relaxation in a fixed cell, 5 runs (spin-polarised, cell with vacuum): from 30 s (15 atoms, 81 k-points, 5 steps) to 2.4 min (30 atoms, 36 k-points, 4 steps) on 16 vCPUs (AMD EPYC), summing to 6.8 min.", "r²SCAN single point, 9 runs (spin-polarised): from 40 s (5 atoms, 2,873 k-points) to 1.7 min (15 atoms, 169 k-points, cell with vacuum) on 16 vCPUs (AMD EPYC), summing to 10 min.", "r²SCAN single point (5 atoms, 13×13×13 k-mesh, spin-polarised): 17 s on 4 vCPUs (AMD EPYC).", "Together these used 5.4 vCPU-hours.", "These runs were for 5 cuts of its faces together."]}}